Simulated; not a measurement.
{"formula": "Sr2ScTaS6", "space_group": "P2_1/c", "property": "band gap", "method": {"name": "HSE06, without phonons or spin–orbit coupling, but for the values that name the coupling", "program": "dft", "known_error": "In our tests on 150 semiconductors to which it gave 1 to 4 eV, HSE06 missed the measured gap by 0.3 eV on average, and was up to about 1 eV too narrow in ionic ones."}, "notes": ["The change that spin–orbit coupling makes to the gap is from HSE06 made self-consistent with it.", "In our tests on 16 gaps under 4 eV, HSE06 with the coupling was 0.2 eV narrower than measured on average, and it can be 1 eV narrower in an ionic crystal."], "values": {"band_gap_eV": 1.73, "gap_type": "direct", "valence_top_at": "Γ", "conduction_bottom_at": "Γ", "least_direct_gap_eV": 1.73, "band_gap_with_spin_orbit_eV": 1.63, "least_direct_gap_with_spin_orbit_eV": 1.63}, "structure": {"cell": {"a": 6.684, "b": 7.028, "c": 11.73, "beta": 124.59}, "sites": [["Sr", "4e", 0.2734, 0.0776, 0.75], ["Sc", "2a", 0, 0, 0], ["Ta", "2d", 0.5, 0, 0.5], ["S", "4e", 0.1662, 0.0139, 0.2561], ["S", "4e", 0.2465, 0.6918, 0.0456], ["S", "4e", 0.3574, 0.2049, 0.0457]], "relaxed_in": "r²SCAN", "starting_structure": "a calculated one from the Alexandria database"}, "ground_state": {"method": "r²SCAN", "program": "dft", "energy_above_hull_meV_per_atom": 33, "band_gap_eV": 1.25, "band_gap_with_spin_orbit_eV": 1.14, "magnetic_order": "none"}, "run_times": {"this_property": ["HSE06 single point with band energies (20 atoms, 36 k-points, bands at 7 k-points): 30 s on 32 vCPUs (AMD EPYC).", "HSE06 single point (20 atoms, 8 k-points): 19 s on 16 vCPUs (AMD EPYC).", "HSE06+SOC single point (20 atoms, 8 k-points): 63 s on 16 vCPUs (AMD EPYC).", "Together these used 38 vCPU-minutes."]}}